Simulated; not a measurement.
{"formula": "TbH3", "space_group": "Fm-3m", "property": "band gap", "method": {"name": "HSE06, without phonons or spin–orbit coupling", "program": "our DFT code", "known_error": "In our tests HSE06 closed several narrow gaps, of up to 0.3 eV, and an optical one of 0.75 eV. A zero can also be false where the real crystal has a lower symmetry."}, "notes": ["The remaining notes are on the crystal's structure and ground state.", "A real form can lie above another if it is made at high pressure or temperature. DFT can also misrank two forms, as r²SCAN puts rutile above anatase, and hcp Co above bcc.", "Tb is calculated as trivalent, with its 4f electrons held in the core, so their moment and levels are left out. Its PAW file is pslibrary's, regenerated with an added f projector that was set by agreement with VASP."], "caution": "The crystal's structure or ground state is in some doubt; see the notes after the results.", "structure": {"cell": {"a": 5.179}, "sites": [["Tb", "4a", 0, 0, 0], ["H", "4b", 0.5, 0.5, 0.5], ["H", "8c", 0.25, 0.25, 0.25]], "relaxed_in": "r²SCAN", "starting_structure": "a calculated one from the Materials Project"}, "values": {"band_gap_eV": 0.0}, "ground_state": {"method": "r²SCAN", "program": "our DFT code", "energy_above_hull_meV_per_atom": 75, "band_gap_eV": 0.0, "magnetic_order_without_4f_moments": "none"}, "notes_on_the_results": {"notes": ["The valence and conduction bands overlap, by at least 0.24 eV.", "The remaining notes are on the crystal's structure and ground state.", "The crystal lies 75 meV per atom above another structure of this formula, one from the Materials Project in space group P-3c1."]}, "run_times": {"this_property": ["Our DFT code, HSE06 single point with band energies (4 atoms, 432 k-points, bands at 5 k-points): 35 s on 16 vCPUs (AMD EPYC)."]}}